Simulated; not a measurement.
{"material": "NbSi₂ on 3C-SiC(001)", "family": "contacts to silicon carbide", "design": {"semiconductor": "3C-SiC", "face": "(001)", "contact": "NbSi2"}, "name": "NbSi₂ on 3C-SiC(001)", "semiconductor": "3C-SiC", "semiconductor_face": "(001)", "contact": "NbSi2", "contact_structure": "CrSi₂ type", "contact_space_group": "P6_222", "spin": "none, so any magnetic order is left out", "terminating_element": null, "segregated_element": null, "method": "Periodic cells of alternating semiconductor and contact, each with two interfaces and its own orientation of the contact, which takes the strain. The learned potential PET-MAD chose each cell's endings and arrangement. Our DFT code then relaxed all but the semiconductor's middle in r²SCAN (PAW, 480 eV). A barrier joins r²SCAN's Fermi level to the bulk's HSE06 band edges through the electrostatic potential in that middle, with spin–orbit coupling in the valence edge. It and the interface energy are means of the cell's two interfaces. The interface energy is against the bulk semiconductor and the strained contact, whose strain energy is the learned potential's, at the chemical potentials given, which are in the middle of any range that is left free, and against the pure element for any added atoms. That with no reservoir has each cell at the potentials that favour it least, of those that the two crystals allow. A relaxation has settled once its forces are under 0.12 eV/Å and the next step promises under 0.03 eV, or once they are under 0.35 eV/Å and two steps have gained under 0.03 eV.", "check_against_measurements": {"summary": "This method failed its comparison with measurements on such contacts. Against 8 published barriers of cleanly laid or reacted contacts on bare 6H-SiC, it was 0.39 eV off (root mean square), and 0.18 eV too high on average. Seven more, on oxygen-covered 3C-SiC, were 0.71 eV too low. Over all 15, the difference between two contacts was 0.51 eV off, which is worse than the 0.41 eV of predicting none, and had the right sign in only 12 of 23 pairs that differ by 0.2 eV or more. Most compounds, and interface energies, are unchecked. The calculated gaps are 0.11 to 0.14 eV under the measured ones in Hara's thesis (Kyoto University). So these values are this method's, and aren't known to be a real contact's.", "properties": {}}, "notes": ["with one cell, the barrier is that of the arrangement found, and another search could give a different one", "every interface is clean and at 0 K; the search lets the outer 3 to 4 Å of each crystal mix, which for a reactive metal can take up most or all of the contact, as that may be only 11 Å thick", "the search is short and can miss the lowest arrangement, and the barriers have no image lowering or band bending", "the k-mesh is shifted to leave out the zone's centre, so states at a band's very edge aren't sampled; a negative barrier means that the Fermi level lies in the band, and its size is rough", "VASP supplied the band edges' small steps from the k-mesh to the true extrema, and the spin–orbit shift"], "electron_barrier_eV": 0.22, "hole_barrier_eV": 2.0, "hse06_band_gap_eV": 2.22, "interface_energy_J_per_m2": 2.82, "interface_energy_with_no_reservoir_J_per_m2": 2.87, "values_are": "means over the cells", "cells_without_a_result": 0, "barrier_standard_error_eV": 0.27, "barrier_standard_error_is": "from the 0.27 eV by which such a contact's cells usually scatter", "chemical_potentials_against_the_elements_eV": {"Si": -0.36, "C": -0.36, "Nb": -0.89}, "cells": [{"contact_face": "(10-10)", "contact_strains_percent": [-3.7, -6.4], "area_angstrom2": 56.9, "formula": "C54Nb24Si103", "electron_barrier_eV": 0.22, "hole_barrier_eV": 2.0, "interface_energy_J_per_m2": 2.82, "k_mesh": [4, 4, 1], "largest_force_eV_per_angstrom": 0.066, "relaxation_settled": true, "thickest_mixed_layer_angstrom": 0.0, "contact_atoms": 67, "contact_atoms_over_3.6_angstrom_from_the_semiconductors": 50, "structure_from_the_learned_potential": {"lattice_angstrom": [[6.157, 0.0, 0.0], [0.0, 9.236, 0.0], [-2.346, 4.525, 38.067]], "species": ["Nb", "Nb", "Si", "Si", "Si", "Si", "Si", "Nb", "Nb", "Nb", "Nb", "Si", "Si", "Nb", "Si", "Si", "Si", "Si", "Si", "Si", "C", "C", "C", "C", "C", "C", "Si", "Si", "Si", "Si", "Si", "Si", "C", "C", "C", "C", "C", "C", "Si", "Si", "Si", "Si", "Si", "Si", "C", "C", "C", "C", "C", "C", "Si", "Si", "Si", "Si", "Si", "Si", "C", "C", "C", "C", "C", "C", "Si", "Si", "Si", "Si", "Si", "Si", "C", "C", "C", "C", "C", "C", "Si", "Si", "Si", "Si", "Si", "Si", "C", "C", "C", "C", "C", "C", "Si", "Si", "Si", "Si", "Si", "Si", "C", "C", "C", "C", "C", "C", "Si", "Si", "Si", "Si", "Si", "Si", "C", "C", "C", "C", "C", "C", "Si", "Si", "Si", "Si", "Si", "Si", "C", "C", "C", "C", "C", "C", "Si", "Si", "Si", "Si", "Si", "Si", "Nb", "Si", "Si", "Si", "Si", "Si", "Si", "Nb", "Nb", "Nb", "Nb", "Si", "Si", "Si", "Si", "Si", "Si", "Nb", "Nb", "Si", "Si", "Si", "Si", "Si", "Si", "Nb", "Nb", "Nb", "Nb", "Si", "Si", "Si", "Si", "Si", "Si", "Nb", "Nb", "Si", "Si", "Si", "Si", "Si", "Si", "Nb", "Nb", "Nb", "Nb", "Si", "Si", "Si", "Si", "Si", "Si"], "cartesian_positions_angstrom": [[3.898, 0.824, -14.718], [3.877, 5.494, -14.705], [1.793, 4.23, -14.157], [5.993, 2.067, -14.14], [1.84, 8.858, -14.006], [5.948, 6.64, -13.904], [3.947, 7.754, -13.402], [1.886, 2.037, -12.794], [1.861, 6.531, -12.661], [5.933, 4.309, -12.652], [6.01, 8.96, -12.532], [4.383, 2.136, -12.463], [3.311, 4.314, -12.254], [3.133, 9.195, -11.41], [1.357, 4.596, -10.487], [4.899, 7.689, -10.336], [1.235, 7.678, -10.331], [4.818, 4.593, -10.331], [1.23, 1.576, -10.297], [5.018, 1.56, -10.229], [1.49, 6.118, -9.296], [4.624, 6.145, -9.292], [1.591, 9.233, -9.276], [1.539, 3.124, -9.258], [4.571, 9.236, -9.245], [4.64, 3.1, -9.221], [3.054, 6.156, -8.228], [3.077, 3.085, -8.191], [0.011, 9.232, -8.176], [6.152, 6.138, -8.156], [3.076, 0.005, -8.133], [0.024, 3.112, -8.129], [3.078, 4.631, -7.106], [3.071, 7.681, -7.1], [6.155, 7.697, -7.093], [0.012, 1.54, -7.086], [3.076, 1.552, -7.083], [6.155, 4.63, -7.048], [4.612, 7.693, -5.995], [1.538, 7.693, -5.992], [4.62, 1.542, -5.992], [1.548, 4.626, -5.985], [4.607, 4.624, -5.986], [1.544, 1.541, -5.983], [1.541, 3.082, -4.902], [1.541, 6.161, -4.9], [1.541, -0.002, -4.904], [4.616, 3.08, -4.904], [4.615, 6.161, -4.901], [4.616, 0.0, -4.909], [3.079, 0.0, -3.81], [3.079, 3.079, -3.81], [3.079, 6.157, -3.81], [6.157, 0.0, -3.81], [6.157, 3.079, -3.81], [6.157, 6.157, -3.81], [3.079, 1.539, -2.721], [3.079, 4.618, -2.721], [3.079, 7.696, -2.721], [6.157, 1.539, -2.721], [6.157, 4.618, -2.721], [6.157, 7.696, -2.721], [4.618, 7.696, -1.633], [4.618, 1.539, -1.633], [4.618, 4.618, -1.633], [1.539, 7.696, -1.633], [1.539, 1.539, -1.633], [1.539, 4.618, -1.633], [4.618, 0.0, -0.544], [4.618, 3.079, -0.544], [4.618, 6.157, -0.544], [1.539, 0.0, -0.544], [1.539, 3.079, -0.544], [1.539, 6.157, -0.544], [0.0, 6.157, 0.544], [0.0, 0.0, 0.544], [0.0, 3.079, 0.544], [3.079, 6.157, 0.544], [3.079, 0.0, 0.544], [3.079, 3.079, 0.544], [0.0, 7.696, 1.633], [0.0, 1.539, 1.633], [0.0, 4.618, 1.633], [3.079, 7.696, 1.633], [3.079, 1.539, 1.633], [3.079, 4.618, 1.633], [1.539, 4.618, 2.721], [1.539, 7.696, 2.721], [1.539, 1.539, 2.721], [4.618, 4.618, 2.721], [4.618, 7.696, 2.721], [4.618, 1.539, 2.721], [1.539, 6.157, 3.81], [1.539, 0.0, 3.81], [1.539, 3.079, 3.81], [4.618, 6.157, 3.81], [4.618, 0.0, 3.81], [4.618, 3.079, 3.81], [3.07, 3.071, 4.892], [3.074, 6.161, 4.892], [3.074, -0.001, 4.898], [6.166, 3.08, 4.892], [6.162, 6.154, 4.898], [6.162, -0.009, 4.892], [3.063, 4.618, 5.972], [0.016, 1.534, 5.973], [3.068, 1.533, 6.002], [0.007, 7.688, 6.005], [3.072, 7.698, 6.003], [0.01, 4.618, 6.002], [4.645, 1.549, 7.038], [4.592, 4.601, 7.038], [4.618, 7.692, 7.077], [1.565, 4.612, 7.095], [1.515, 1.536, 7.096], [1.541, 7.692, 7.097], [4.643, 0.007, 8.119], [4.594, 6.142, 8.121], [4.62, 3.075, 8.132], [1.539, 3.075, 8.184], [1.506, 9.215, 8.234], [1.574, 6.168, 8.233], [6.108, 5.792, 9.122], [3.13, 0.357, 9.123], [3.095, 2.764, 9.207], [6.142, 3.385, 9.213], [6.048, 0.1, 9.345], [3.188, 6.042, 9.344], [1.542, 7.687, 10.37], [3.364, 4.236, 11.048], [5.878, 1.896, 11.046], [3.531, 8.869, 11.331], [5.714, 6.51, 11.334], [1.517, 5.312, 11.981], [1.568, 0.82, 11.982], [3.609, 6.528, 12.696], [5.631, 8.838, 12.702], [5.549, 4.193, 12.708], [3.694, 1.939, 12.712], [1.544, 3.067, 13.486], [1.544, 7.684, 13.494], [5.637, 6.57, 14.155], [3.606, 8.801, 14.16], [3.585, 4.176, 14.18], [5.658, 1.959, 14.18], [1.542, 0.754, 14.834], [1.54, 5.377, 14.832], [3.609, 1.953, 15.487], [3.603, 6.581, 15.482], [5.642, 8.782, 15.488], [5.635, 4.178, 15.49], [1.544, 3.064, 16.129], [1.545, 7.681, 16.163], [3.605, 4.219, 16.956], [3.611, 8.837, 16.955], [5.634, 1.912, 16.958], [5.629, 6.53, 16.955], [1.544, 0.76, 17.75], [1.54, 5.373, 17.75], [5.638, 4.262, 18.409], [5.642, 8.885, 18.409], [3.603, 1.87, 18.414], [3.599, 6.482, 18.412], [1.54, 3.065, 19.083], [1.541, 7.683, 19.087], [3.602, 4.26, 19.759], [3.598, 8.886, 19.753], [5.642, 1.867, 19.762], [5.645, 6.48, 19.751], [1.547, 5.369, 20.427], [1.543, 0.76, 20.433], [3.61, 6.524, 21.194], [3.607, 1.916, 21.205], [5.636, 4.212, 21.206], [5.63, 8.841, 21.199], [1.545, 3.06, 22.074], [1.543, 7.684, 22.016], [5.684, 6.564, 22.625], [5.611, 1.968, 22.7], [3.62, 4.15, 22.711], [3.557, 8.804, 22.653]]}, "structure_relaxed_in_r2scan": {"lattice_angstrom": [[6.157, 0.0, 0.0], [0.0, 9.236, 0.0], [-2.296, 4.582, 38.141]], "species": ["Nb", "Nb", "Si", "Si", "Si", "Si", "Si", "Nb", "Nb", "Nb", "Nb", "Si", "Si", "Nb", "Si", "Si", "Si", "Si", "Si", "Si", "C", "C", "C", "C", "C", "C", "Si", "Si", "Si", "Si", "Si", "Si", "C", "C", "C", "C", "C", "C", "Si", "Si", "Si", "Si", "Si", "Si", "C", "C", "C", "C", "C", "C", "Si", "Si", "Si", "Si", "Si", "Si", "C", "C", "C", "C", "C", "C", "Si", "Si", "Si", "Si", "Si", "Si", "C", "C", "C", "C", "C", "C", "Si", "Si", "Si", "Si", "Si", "Si", "C", "C", "C", "C", "C", "C", "Si", "Si", "Si", "Si", "Si", "Si", "C", "C", "C", "C", "C", "C", "Si", "Si", "Si", "Si", "Si", "Si", "C", "C", "C", "C", "C", "C", "Si", "Si", "Si", "Si", "Si", "Si", "C", "C", "C", "C", "C", "C", "Si", "Si", "Si", "Si", "Si", "Si", "Nb", "Si", "Si", "Si", "Si", "Si", "Si", "Nb", "Nb", "Nb", "Nb", "Si", "Si", "Si", "Si", "Si", "Si", "Nb", "Nb", "Si", "Si", "Si", "Si", "Si", "Si", "Nb", "Nb", "Nb", "Nb", "Si", "Si", "Si", "Si", "Si", "Si", "Nb", "Nb", "Si", "Si", "Si", "Si", "Si", "Si", "Nb", "Nb", "Nb", "Nb", "Si", "Si", "Si", "Si", "Si", "Si"], "cartesian_positions_angstrom": [[3.87, 0.792, -14.73], [3.827, 5.426, -14.74], [1.776, 4.127, -14.191], [5.965, 2.062, -14.154], [1.8, 8.777, -14.085], [5.922, 6.615, -14.036], [3.888, 7.695, -13.464], [1.889, 1.914, -12.842], [1.801, 6.513, -12.702], [5.918, 4.296, -12.661], [5.98, 8.895, -12.57], [4.356, 2.136, -12.464], [3.274, 4.292, -12.267], [3.147, 9.153, -11.438], [1.394, 4.608, -10.485], [4.9, 7.684, -10.342], [1.258, 7.665, -10.347], [4.798, 4.569, -10.334], [1.258, 1.605, -10.339], [5.027, 1.567, -10.274], [1.497, 6.12, -9.278], [4.636, 6.133, -9.295], [1.578, 9.236, -9.273], [1.54, 3.132, -9.252], [4.602, 9.236, -9.25], [4.634, 3.083, -9.216], [3.064, 6.156, -8.224], [3.072, 3.083, -8.184], [0.022, 9.233, -8.177], [6.156, 6.136, -8.149], [3.081, 0.003, -8.157], [0.024, 3.106, -8.131], [3.079, 4.63, -7.098], [3.078, 7.686, -7.099], [6.156, 7.695, -7.087], [0.013, 1.536, -7.082], [3.076, 1.544, -7.083], [6.152, 4.625, -7.044], [4.613, 7.694, -5.995], [1.543, 7.693, -5.995], [4.618, 1.541, -5.995], [1.548, 4.624, -5.987], [4.606, 4.623, -5.986], [1.547, 1.538, -5.986], [1.542, 3.08, -4.9], [1.542, 6.16, -4.898], [1.541, -0.003, -4.902], [4.616, 3.079, -4.901], [4.615, 6.16, -4.898], [4.617, -0.0, -4.905], [3.079, 0.0, -3.81], [3.079, 3.079, -3.81], [3.079, 6.157, -3.81], [6.157, 0.0, -3.81], [6.157, 3.079, -3.81], [6.157, 6.157, -3.81], [3.079, 1.539, -2.721], [3.079, 4.618, -2.721], [3.079, 7.696, -2.721], [6.157, 1.539, -2.721], [6.157, 4.618, -2.721], [6.157, 7.696, -2.721], [4.618, 7.696, -1.633], [4.618, 1.539, -1.633], [4.618, 4.618, -1.633], [1.539, 7.696, -1.633], [1.539, 1.539, -1.633], [1.539, 4.618, -1.633], [4.618, 0.0, -0.544], [4.618, 3.079, -0.544], [4.618, 6.157, -0.544], [1.539, 0.0, -0.544], [1.539, 3.079, -0.544], [1.539, 6.157, -0.544], [0.0, 6.157, 0.544], [0.0, 0.0, 0.544], [0.0, 3.079, 0.544], [3.079, 6.157, 0.544], [3.079, 0.0, 0.544], [3.079, 3.079, 0.544], [0.0, 7.696, 1.633], [0.0, 1.539, 1.633], [0.0, 4.618, 1.633], [3.079, 7.696, 1.633], [3.079, 1.539, 1.633], [3.079, 4.618, 1.633], [1.539, 4.618, 2.721], [1.539, 7.696, 2.721], [1.539, 1.539, 2.721], [4.618, 4.618, 2.721], [4.618, 7.696, 2.721], [4.618, 1.539, 2.721], [1.539, 6.157, 3.81], [1.539, 0.0, 3.81], [1.539, 3.079, 3.81], [4.618, 6.157, 3.81], [4.618, 0.0, 3.81], [4.618, 3.079, 3.81], [3.072, 3.074, 4.897], [3.074, 6.166, 4.9], [3.076, 0.002, 4.907], [6.164, 3.082, 4.897], [6.16, 6.155, 4.907], [6.161, -0.01, 4.9], [3.063, 4.619, 5.97], [0.015, 1.537, 5.969], [3.078, 1.541, 5.999], [0.005, 7.688, 6.004], [3.074, 7.703, 6.004], [0.001, 4.615, 5.999], [4.652, 1.55, 7.054], [4.584, 4.605, 7.054], [4.618, 7.695, 7.096], [1.557, 4.614, 7.091], [1.521, 1.542, 7.09], [1.54, 7.696, 7.11], [4.653, 0.012, 8.127], [4.583, 6.143, 8.128], [4.618, 3.077, 8.148], [1.539, 3.077, 8.172], [1.523, 9.232, 8.214], [1.556, 6.159, 8.215], [6.095, 5.802, 9.154], [3.141, 0.352, 9.154], [3.083, 2.752, 9.213], [6.152, 3.401, 9.215], [6.092, 0.126, 9.34], [3.145, 6.025, 9.341], [1.538, 7.69, 10.464], [3.325, 4.25, 11.04], [5.913, 1.897, 11.04], [3.554, 8.843, 11.321], [5.684, 6.536, 11.325], [1.489, 5.361, 12.007], [1.59, 0.78, 12.005], [3.614, 6.52, 12.725], [5.623, 8.858, 12.726], [5.514, 4.205, 12.695], [3.722, 1.936, 12.697], [1.539, 3.071, 13.462], [1.54, 7.689, 13.517], [5.636, 6.601, 14.189], [3.6, 8.777, 14.188], [3.578, 4.142, 14.21], [5.659, 1.999, 14.209], [1.542, 0.76, 14.836], [1.537, 5.382, 14.834], [3.606, 1.965, 15.474], [3.599, 6.597, 15.479], [5.638, 8.78, 15.481], [5.632, 4.177, 15.474], [1.54, 3.071, 16.151], [1.54, 7.688, 16.177], [3.608, 4.212, 16.972], [3.61, 8.841, 16.962], [5.63, 1.929, 16.972], [5.625, 6.536, 16.964], [1.539, 0.759, 17.753], [1.541, 5.379, 17.75], [5.641, 4.285, 18.438], [5.635, 8.904, 18.437], [3.597, 1.855, 18.437], [3.598, 6.47, 18.434], [1.541, 3.069, 19.087], [1.54, 7.688, 19.106], [3.605, 4.271, 19.758], [3.595, 8.908, 19.731], [5.634, 1.864, 19.758], [5.636, 6.467, 19.729], [1.548, 5.373, 20.427], [1.532, 0.77, 20.437], [3.621, 6.522, 21.221], [3.605, 1.911, 21.243], [5.639, 4.228, 21.232], [5.613, 8.847, 21.202], [1.54, 3.061, 22.075], [1.546, 7.7, 21.959], [5.712, 6.572, 22.637], [5.637, 1.974, 22.714], [3.623, 4.153, 22.736], [3.563, 8.794, 22.707]]}}], "run_times": ["structure search with the learned potential PET-MAD (181 atoms): 994 s on 16 vCPUs (AMD EPYC).", "r²SCAN relaxation in our DFT code (181 atoms): 232 s on 16 vCPUs (Intel Xeon).", "r²SCAN single point in our DFT code (181 atoms): 423 s on 16 vCPUs (AMD EPYC)."]}